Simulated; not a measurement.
{"formula": "Cr2Rh9Zn", "space_group": "P4/mmm", "property": "magnetocrystalline anisotropy and orbital moments", "method": {"name": "r²SCAN with spin–orbit coupling, in the projected form, by second variation, summed by tetrahedra", "program": "dft", "known_error": "On 20 ferromagnetic metals in our tests, given their measured structures and orders, it had the measured easy direction for 16 and the anisotropy constant within a factor of two for 10, but another order can reverse its sign. r²SCAN has no unique form for spins that can tilt. On 60 random magnets with small cells, in the DFT code but with smearing, older PAW data and coarser k-meshes, the spin–orbit part in its multicollinear form, which we trust less, differed from the projected form's by a median of 21%, and had the other sign for 6. In the projected form, second variation came within 10% of self-consistent runs for 56 of the 58 of those that had both."}, "notes": ["The anisotropy is for 0 K, and includes the dipolar energy. We haven't tested the orbital moments against measurements.", "The remaining notes are on the crystal's structure and ground state.", "r²SCAN puts the magnetic metals Cr, Fe and Co too low in energy beside many of their compounds, so one that has been made can seem unstable, most of all where that element is among its competing phases.", "r²SCAN can give a metal moments that are too large, or that the real one lacks, and can choose the wrong order."], "structure": {"cell": {"a": 3.783, "c": 11.383}, "sites": [["Cr", "2g", 0, 0, 0.3305], ["Rh", "1c", 0.5, 0.5, 0], ["Rh", "2e", 0, 0.5, 0.5], ["Rh", "2h", 0.5, 0.5, 0.3352], ["Rh", "4i", 0, 0.5, 0.1698], ["Zn", "1a", 0, 0, 0]], "relaxed_in": "r²SCAN", "starting_structure": "a calculated one from the Alexandria database"}, "values": {"anisotropy_constant_MJ_per_m3": 0.071, "anisotropy_energy_meV_per_magnetic_atom": 0.036, "easy_axis": "c", "direction_is_clear_of_the_k_point_error": false, "orbital_moments_μB": {"spins along c": {"Cr": 0.018}, "spins along a": {"Cr": 0.014}}}, "ground_state": {"method": "r²SCAN", "program": "dft", "energy_above_hull_meV_per_atom": 23, "magnetic_order": "antiferromagnetic"}, "notes_on_the_results": {"notes": ["In the calculated order, spins are opposed in all of the Cr–Cr pairs at 3.78 Å and in all at 3.86 Å. The real crystal's pattern can be another.", "Spin–orbit coupling is added to the collinear state by second variation. In r²SCAN the spin moments within atomic spheres are Cr ±2.63 μB.", "The easy axis comes out as c. Spins at right angles to it, along a, cost 0.0361 meV per magnetic atom more, so K = 0.071 MJ/m³, to within about 0.056 from the k-points and how they are summed. K is too near its error, so which direction is easier isn't settled.", "In meV per magnetic atom, the energy along a less that along c is made of −0.0284 from spin–orbit coupling in second variation with smearing, +0.0573 from removing the smearing and +0.0072 from the dipolar fields between the atoms (without a sample's shape). Half the change in each element's spin–orbit energy is Cr −0.0510, Rh +0.0503, Zn −0.0143. That splits what two elements cause together equally between them, and would add up to the first part if second order were exact. Here the shares add up to −0.0150, which is far from it, so they are at best a rough guide to which element causes the anisotropy.", "Orbital moments are means over a site's atoms, projected on orthogonalised (Löwdin) atomic orbitals, in second variation, and positive where parallel to the atom's spin.", "The dipolar part is summed over the spin density of the run without spin–orbit coupling. It leaves out each atom's field on itself, taking an atom to be all the points that lie nearest to it. With touching spheres as the atoms, it would be +0.0069 meV per magnetic atom, in place of +0.0072.", "In its projected form, r²SCAN sees the spin density only along the direction that is being tested, so a tilt of the spins away from that direction has no exchange field.", "By the DFT code's own check, second variation's spin–orbit part may be off even in sign, through terms of higher order in the coupling or too coarse a k-mesh.", "The finest k-mesh has 1,024 points. The directions' energies are summed on it by tetrahedra, which have no smearing but converge more slowly with the k-mesh. The density, the spin and orbital moments and the elements' shares have a Gaussian smearing of 0.1 eV. The PAW data and the cutoff, of 528 eV, are the defaults of the DFT code."]}, "run_times": {"this_property": ["r²SCAN single point (24 atoms, 128 k-points, spin-polarised): 64 s on 8 vCPUs (Intel Xeon).", "NumPy and SciPy, dipolar sum over the spin density: 17 s on 8 vCPUs (Intel Xeon).", "r²SCAN single point with force-theorem magnetic anisotropy, continued from the converged state, 2 runs (24 atoms, 128 k-points, spin-polarised): 2.6 min and 9.7 min (1,024-point k-mesh for the non-self-consistent bands) on 8 vCPUs (Intel Xeon).", "Together these used 1.8 vCPU-hours."]}}